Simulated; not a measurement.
{"formula": "AgCuGeF6", "space_group": "P-31c", "property": "relaxed structure and formation energy", "method": {"name": "r²SCAN", "program": "dft", "known_error": "On oxides and halides in our tests, it missed measured formation enthalpies by 0.07 eV per atom and volumes by 1% on average. Its competing phases and elements may have used one too. Put on one zero, their energies agreed within 0.13 meV per atom in nine of ten, but about one magnetic run in fifty ended in another state."}, "notes": ["A learned potential took the relaxation's first steps, and DFT finished it. No distortion of lower symmetry was looked for, except any that an order of spins or orbitals brings, so the crystal may be unstable against one.", "The hull is built from a list of measured and predicted phases of these elements, in the same method. Most of those were relaxed by a learned potential and then loosely by DFT, which in a few left the potential's cell as it was.", "In our tests the cohesive energies of 22 transition metals missed by 0.4 eV per atom on average, and a compound carries its elements' errors in proportion.", "The formation energy is relative to fcc Ag, fcc Cu, diamond Ge and F₂ molecules.", "Our list of phases has no other structure of this formula, so none was compared.", "r²SCAN puts Cu's and Ag's filled d levels too high, so such a compound's gap is typically 1 to 2 eV too narrow, and can close."], "caution": "Some of these results are doubtful; see the notes after them.", "structure": {"cell": {"a": 5.477, "c": 9.593}, "sites": [["Ag", "2b", 0, 0, 0], ["Cu", "2c", "1/3", "2/3", 0.25], ["Ge", "2d", "2/3", "1/3", 0.25], ["F", "12i", 0.0566, 0.3994, 0.6431]], "relaxed_in": "r²SCAN", "before_relaxation": {"source": "a calculated one from the Alexandria database", "space_group": "P-31c", "cell": {"a": 5.552, "c": 9.932}, "sites": [["Ag", "2b", 0, 0, 0], ["Cu", "2c", "1/3", "2/3", 0.25], ["Ge", "2d", "2/3", "1/3", 0.25], ["F", "12i", 0.0538, 0.398, 0.6447]]}}, "values": {"formation_energy_eV_per_atom": -1.981, "energy_above_hull_meV_per_atom": 99, "cohesive_energy_eV_per_atom": 3.75, "band_gap_eV": 0.0, "states_at_fermi_level_per_eV_per_atom": 0.1, "unenhanced_sommerfeld_coefficient_mJ_per_K2_per_mol_of_atoms": 0.23, "density_g_per_cm3": 4.77, "volume_Å3_per_atom": 13.84, "magnetic_order": "none", "dimensions_of_bonding": 3, "is_polar": false, "nearest_neighbours_Å": {"Ge–F": 1.81, "Cu–F": 2.23, "Ag–F": 2.47}, "neighbours": {"Ag": "6 F at 2.47 Å [AgF₆ octahedron]", "Cu": "6 F at 2.23 Å", "Ge": "6 F at 1.81 Å [GeF₆ octahedron]", "F": "1 Ge at 1.81 Å, 1 Cu at 2.23 Å and 1 Ag at 2.47 Å"}, "shortest_distances_of_other_pairs_Å": {"Cu–Ge": 3.16, "Ag–Cu": 3.97, "Ag–Ge": 3.97}, "lowest_mixture_of_other_formulas": [{"formula": "CuGeF6", "space_group": "P-1", "share_of_atoms": 0.889, "formation_energy_eV_per_atom": -2.34, "structure_is_by_analogy": true}, {"formula": "Ag", "share_of_atoms": 0.111}], "energy_above_that_mixture_meV_per_atom": 99}, "notes_on_the_results": {"notes": ["The states at the Fermi level are averaged over about 0.1 eV. Its bands overlap so little that this average may be what gives it most of them, so they and the Sommerfeld coefficient are only rough.", "Through its 6 F, Ag shares corners with 6 Cu and 6 Ge. Through its 6 F, Cu shares edges with 3 Ge, and corners with 6 Ag. Through its 6 F, Ge shares edges with 3 Cu, and corners with 6 Ag.", "No lower state came from starting with parallel or opposed spins.", "Any gap is under 0.05 eV, as the valence and conduction bands touch or nearly do."]}, "run_times": {"relaxation_and_ground_state": ["The learned potential PET-MAD, first guess at the structure, which DFT may not use (18 atoms): 11 s on 4 vCPUs (AMD EPYC).", "r²SCAN single point, 2 runs (18 atoms): 14 s (144 k-points, light settings) and 25 s (48 k-points, spin-polarised) on 4 vCPUs.", "r²SCAN single point, 7 runs: from 8 s (18 atoms, 144 k-points, spin-polarised, light settings) to 44 s (36 atoms, 72 k-points, spin-polarised, light settings) on 16 vCPUs (AMD EPYC), summing to 2.4 min.", "r²SCAN relaxation (18 atoms, 196 k-points, 7 steps): 15 s on 16 vCPUs (AMD EPYC).", "r²SCAN single point (18 atoms, 144 k-points, spin-polarised, light settings): 11 s on 16 vCPUs (AMD EPYC).", "r²SCAN single point with band energies, 2 runs (18 atoms, 196 k-points): 20 s (bands at 123 k-points) and 23 s (bands at 408 k-points) on 16 vCPUs (AMD EPYC).", "r²SCAN single point with band energies (18 atoms, 196 k-points, bands at 3 k-points): 15 s on 4 vCPUs (AMD EPYC).", "Together these used 61 vCPU-minutes."]}}